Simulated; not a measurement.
{"formula": "Ti3VAl2", "space_group": "Cmmm", "property": "magnetic moments under pressure", "method": {"name": "r²SCAN, from cells of slightly less and more volume with the shape and atoms relaxed, at 0 K", "program": "dft", "known_error": "In our tests of r²SCAN on three strongly magnetic metals, the net moment's fall with pressure was within 12% of the measured one in two of them, but three times too small in YFe₂, and in 29 crystals whose d ln m/d ln V was 1 or more, another meta-GGA found no magnetic order in half, and typically differed by a factor of two in the rest."}, "notes": ["The remaining notes are on the crystal's structure and ground state.", "r²SCAN can give a metal moments that are too large, or that the real one lacks, and can choose the wrong order."], "caution": "The crystal's structure or ground state is in some doubt; see the notes after the results.", "structure": {"cell": {"a": 4.508, "b": 13.52, "c": 6.236}, "sites": [["Ti", "4k", 0, 0, 0.2447], ["Ti", "8n", 0, 0.3291, 0.2388], ["V", "4i", 0, 0.163, 0], ["Al", "2b", 0.5, 0, 0], ["Al", "2c", 0.5, 0, 0.5], ["Al", "4j", 0, 0.164, 0.5]], "relaxed_in": "r²SCAN", "starting_structure": "a calculated one from the Alexandria database"}, "values": {"log_moment_slope_with_log_volume": 4.06, "hydrostatic_bulk_modulus_GPa": 122}, "ground_state": {"method": "r²SCAN", "program": "dft", "energy_above_hull_meV_per_atom": 25, "magnetic_order": "ferromagnetic"}, "notes_on_the_results": {"notes": ["With 2% less and more volume (steps of 0.02 in ln V), and the shape and atoms relaxed, in the same magnetic order, the pressure changes by +2.54 and −2.34 GPa, which is a bulk modulus of 122 GPa. Each 1% of volume changes a by 0.33%, b by 0.33% and c by 0.34%.", "The integral of the spin density's size, which is 0.38 μB per atom, changes by −8.06% when squeezed and by +8.20% when stretched, so d ln m/d ln V is 4.06. The net moment changes by −0.008 and +0.003 μB per formula unit.", "The remaining notes are on the crystal's structure and ground state.", "Another structure of this formula, one built by analogy with a form of Ti₃NbAl₂, in space group P-3m1, lies 24 meV per atom below the crystal."]}, "run_times": {"this_property": ["r²SCAN relaxation in a fixed cell, 6 runs (12 atoms, 480 k-points, spin-polarised, 4 steps): 41 to 51 s each on 16 vCPUs (AMD EPYC), summing to 4.5 min."]}}